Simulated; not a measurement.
{"formula": "Bi2ZnB2O7", "space_group": "Pba2", "property": "the elastic constants, and the bulk, shear and Young's moduli, in a hybrid", "method": {"name": "small strains in a hybrid, starting from the crystal as relaxed in PBE0", "program": "dft", "run_in": "PBE0", "as_run": ["The DFT code strained the relaxed crystal in PBE0. Its stresses are corrected for a coarse k-mesh by runs of r²SCAN."], "in_general": "The crystal is strained slightly along each independent direction, in the hybrid that relaxed it and its own magnetic order. Each cell's atoms are relaxed on a coarse k-mesh, and r²SCAN's change of stress on a fine one corrects for that, except in a magnetic or correlated insulator, or where a strain nearly closes r²SCAN's gap. The moduli are Hill's means at 0 K. The DFT code relaxes the crystal and each strained cell's atoms, and gives the stresses. Our own scripts combine them and fit the constants."}, "notes": ["The DFT code strained the relaxed crystal in PBE0. Its stresses are corrected for a coarse k-mesh by runs of r²SCAN."], "values": {"bulk_modulus_in_GPa": 96, "shear_modulus_in_GPa": 50, "Young's_modulus_in_GPa": 128}, "structure": {"cell": {"a": 10.846, "b": 11.05, "c": 4.896}, "sites": [["Bi", "4c", 0.0172, 0.1892, 0.0009], ["Bi", "4c", 0.181, 0.5353, 0], ["Zn", "4c", 0.2417, 0.2612, 0.5101], ["B", "4c", 0.0148, 0.6267, 0.4556], ["B", "4c", 0.1156, 0.981, 0.495], ["O", "2a", 0, 0, 0.618], ["O", "2b", 0, 0.5, 0.3676], ["O", "4c", 0.0217, 0.6424, 0.7509], ["O", "4c", 0.0861, 0.2994, 0.3303], ["O", "4c", 0.13, 0.6716, 0.3137], ["O", "4c", 0.1356, 0.0256, 0.242], ["O", "4c", 0.1971, 0.9165, 0.6427], ["O", "4c", 0.1999, 0.1757, 0.8435]], "relaxed_in": "PBE0", "starting_structure": "a measured one from the Crystallography Open Database"}, "notes_on_the_results": {"notes": ["Elastic constants in GPa (atoms relaxed under strains of about 1%, x along a and y in the plane of a and b): C₁₁ = 169, C₁₂ = 56.8, C₁₃ = 65.7, C₂₂ = 128, C₂₃ = 79.9, C₃₃ = 177, C₄₄ = 57.5, C₅₅ = 57.0, C₆₆ = 49.8.", "A polycrystal, by Hill's mean: bulk modulus 96.3 GPa, shear modulus 49.9 GPa, Young's modulus 128 GPa, Poisson's ratio 0.28.", "Held at the hybrid's lattice and not its own, and with its atoms relaxed, r²SCAN gives a bulk modulus of 100 GPa and a shear modulus of 49.0 GPa."]}, "run_times": {"this_calculation": ["r²SCAN relaxation in a fixed cell for the elastic constants, 7 runs (48 atoms, 32 k-points): from 67 s to 3.0 min (both of those: 8 steps) on 16 vCPUs, summing to 12 min.", "PBE0 relaxation in a fixed cell for the elastic constants, 6 runs (48 atoms, 4 k-points): from 41 s (5 steps) to 2.1 min (7 steps) on 16 vCPUs, summing to 7.1 min.", "r²SCAN single point for the elastic constants, 6 runs (48 atoms, 4 k-points): 16 to 17 s each on 4 vCPUs (AMD EPYC), summing to 1.7 min.", "r²SCAN single point for the elastic constants, 6 runs (48 atoms, 32 k-points): 14 to 27 s each on 16 vCPUs (AMD EPYC), summing to 1.9 min.", "Together these used 5.7 vCPU-hours."]}}